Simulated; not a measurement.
{"formula": "CaSi2O5", "space_group": "P-1", "property": "point defect", "of": {"defect": "N on O's site", "site": ["O", "2i", 0.4779, 0.2761, 0.1231]}, "method": {"name": "r²SCAN supercell at one k-point, searched from several starting structures in PBEsol, relaxed in VASP, given its energies by single points in our DFT code, corrected for its size, and set against HSE06's band edges", "program": "VASP 6.6.1 for the supercells' structures, with our DFT code for their energies, our DFT code for the band edges and the permittivity, and pydefect 0.10.1 for the correction", "known_error": "Twenty-four acceptors' levels were 0.26 eV from measured ones on average, and mostly too deep; formation energies were 0.5 eV off for Schottky and Frenkel pairs, nearly all in halides, and a like calculation of neutral oxygen vacancies was 0.8 eV off. All those tests but the oxygen vacancies' had VASP's energies for the supercells, and not our DFT code's. The cells weren't relaxed again in our DFT code, which would usually change the energies only slightly. A capture's relaxation and emission peak are more sensitive to that."}, "notes": ["No charge more positive than +3 was calculated, though it may reach one, so a level may be missing, and the formation energy too high. Only the nearest neighbours are listed, so longer bonds may be left out. HSE06 often makes so wide a gap too narrow, by a few tenths of an eV or, in the widest, by over 2 eV, so levels may lie further from one edge or both than is given, and one just inside the true gap may be missed. The edges' error also passes into the formation energies of charged states, and of those with a shallow or localised carrier.", "The remaining notes are on the crystal's structure and ground state.", "The measured crystal that matches it was made under high pressure, and may be only metastable at normal pressure.", "The gap in r²SCAN is typically 20 to 30% too narrow, by our tests."], "caution": "Some of these results are doubtful; see the notes after them.", "values": {"host_band_gap_eV": 6.94, "stable_charges": null, "transition_levels": [{"charges": "+3/+1", "above_valence_band_eV": null, "below_conduction_band_eV": null}, {"charges": "+1/0", "above_valence_band_eV": null, "below_conduction_band_eV": null}, {"charges": "0/-1", "above_valence_band_eV": 2.02, "below_conduction_band_eV": 4.92}], "formation_energy_with_fermi_level_at_valence_band_top_eV": {"+3": null, "+2": 0.31, "+1": null, "0": 2.66, "-1": 4.67}, "formation_energy_with_fermi_level_in_mid_gap_eV": 1.21, "growth_for_these_energies": {"favours_the_defect": "most", "chemical_potentials_from_elements_at_0_K_eV": {"N": -1.03, "O": -3.68}, "in_equilibrium_with": ["the phases into which the crystal would decompose, in its place", "N₂ gas at 1000 K and 1 bar", "solid SiO₂ from the Materials Project", "solid Si₂ON₂ from the Materials Project"]}, "unpaired_electrons": {"+3": null, "+1": 0, "0": 1, "-1": 0}, "capture_of_a_carrier": {"charge_before": 0, "captures": "electron", "zero_phonon_line_eV": 4.92, "relaxation_energy_eV": 1.61, "mean_phonon_energy_meV": 80, "huang_rhys_factor": null, "classical_barrier_to_nonradiative_capture_eV": null, "emission_peak_if_radiative_eV": 3.31, "emission_width_at_300_K_eV": 0.88}}, "structure": {"cell": {"a": 6.52, "b": 7.243, "c": 7.55, "alpha": 69.52, "beta": 81.62, "gamma": 84.79}, "sites": [["Ca", "2i", 0.113, 0.5291, 0.2134], ["Ca", "2i", 0.318, 0.9587, 0.3202], ["Si", "1a", 0, 0, 0], ["Si", "1h", 0.5, 0.5, 0.5], ["Si", "2i", 0.1581, 0.1841, 0.5785], ["Si", "2i", 0.3, 0.7468, 0.778], ["Si", "2i", 0.3739, 0.3015, 0.93], ["O", "2i", 0.025, 0.8477, 0.2417], ["O", "2i", 0.0696, 0.199, 0.387], ["O", "2i", 0.1204, 0.8054, 0.9339], ["O", "2i", 0.2167, 0.496, 0.9002], ["O", "2i", 0.2496, 0.3998, 0.5386], ["O", "2i", 0.2537, 0.1002, 0.9853], ["O", "2i", 0.3263, 0.9985, 0.6338], ["O", "2i", 0.3846, 0.6893, 0.5809], ["O", "2i", 0.4499, 0.6573, 0.2554], ["O", "2i", 0.4779, 0.2761, 0.1231]], "relaxed_in": "r²SCAN", "starting_structure": "a measured one from the Crystallography Open Database"}, "ground_state": {"method": "r²SCAN", "program": "our DFT code", "energy_above_hull_meV_per_atom": 62, "magnetic_order": "none"}, "notes_on_the_results": {"notes": ["Charges from +3 to −1 were calculated, in a supercell of 128 atoms whose images lie 10.4 Å apart. There, at one mean-value k-point, away from Γ, VASP relaxed 18 defect structures with PBEsol, and then, with r²SCAN, the best at each charge that the defect held. A relaxation stops, often at its first step in the second functional, once it is predicted to gain under 4 meV more in the first or 8 meV in the second, and that gain is counted. One that runs out of steps may have up to 50 meV left. The size correction (after Kumagai and Oba) uses a static permittivity of 8.5 to 10.2 by axis. Of three sites it is on the one that is lowest at a charge of −1, by 0.41 and 1.23 eV in PBEsol. Its other charges were started only there, and on another site its levels may differ. Of the ten sites that O has, only three were calculated.", "Aligned by the mean electrostatic potential, HSE06's valence-band top lies 0.86 eV below r²SCAN's, and its conduction-band bottom 0.22 eV above r²SCAN's, whose gap is 5.85 eV with the supercell's settings. Unless it is said below, a deep level stays put while those edges move, so its depth changes by that edge's shift.", "The formation energies and levels are from single points in our DFT code with r²SCAN, at the same k-point, on the structures that VASP relaxed: the perfect cell's and the defect's at charges of +3, +2, +1, 0 and −1. The elements' energies are our DFT code's too, as the chemical potentials are. The structures, the spins, the orbitals that decide which states count and the relaxation that follows a capture are VASP's. So are r²SCAN's own gap and band edges above, and the energy by which the perfect crystal traps a carrier, which therefore compares only roughly with the energies here.", "At a charge of −1, it has 2 Si at 1.65 to 1.68 Å and 1 Ca at 2.43 Å, where O had 2 Si at 1.64 to 1.69 Å and 1 Ca at 2.49 Å. At a charge of 0, with one unpaired electron and 69% of the atoms' spin on one N, it has 2 Si at 1.70 to 1.73 Å and 1 Ca at 2.48 Å, where O had 2 Si at 1.64 to 1.69 Å and 1 Ca at 2.49 Å. At a charge of +3, it has 1 O at 1.24 Å, where O had 2 Si at 1.64 to 1.69 Å and 1 Ca at 2.49 Å (of which 1 Ca is now 3.02 Å away and 2 Si are now 1.95 to 2.24 Å away), and lies 0.4 Å off the site, and one O atom has moved 1.6 Å towards the defect's site.", "At a charge of +1 it or the atoms near it can rearrange, but the best such structure that was found misses being stable by 0.43 eV where it comes nearest: it has 1 O at 1.59 Å, 2 Si at 1.76 to 1.83 Å and 1 Ca at 2.59 Å, where O had 2 Si at 1.64 to 1.69 Å and 1 Ca at 2.49 Å, and lies 0.7 Å off the site.", "These energies put the crystal 62 meV per atom above its competing phases of other formulas, so it is taken as level with them, which narrows the chemical potentials' range or fixes them.", "At a charge of 0 the defect can capture an electron from the conduction-band bottom, which frees 4.92 eV. The atoms then move, by 2.9 amu^½ Å in mass-weighted distance, and give 1.61 eV to phonons, so the emission peaks at 3.31 eV. Of that relaxation, 0.42 eV is the correction for the cell's size, mostly for the ions' polarisation beyond it. The motion and its forces are only those within the cell. By the forces that set off that motion, the phonons' mean energy is 80 meV. That makes the band 0.84 eV wide at half its height in the cold, and 0.88 eV at 300 K. The classical barrier to capture and the Huang–Rhys factor are too sensitive to the small forces that were left on the initial structure to be given. Any error in HSE06's gap passes into these energies. Stiff modes rule the phonons' mean energy, so a Huang–Rhys factor made from it would be a lower bound. The electron is taken from its band's edge, though by this method it first traps itself in this crystal, by 0.50 eV, which would lower the zero-phonon line by as much. In our tests in GaN, this method's emission peaks were 0.15 to 0.9 eV too low.", "The closed shell at a charge of +1 came out unstable beside a stable open one, from whose structure it wasn't started. So a lower form or spin of it may have been missed, and its energy and levels aren't settled.", "These numbers aren't settled, and are only for information. With the Fermi level at the valence-band top, the formation energy came out at 1.80 eV at a charge of +1.", "N₂ and O₂ are taken as no richer than at 1000 K and 1 bar, and all else is at 0 K. With the Fermi level near enough to the valence-band top, or less than 2.26 eV below the conduction-band bottom, its energy may be below zero, and if so it would form until it had pushed the Fermi level back. No growth is in equilibrium with so unstable a crystal. Its own atoms' chemical potentials are on average 0.06 eV higher than those that are used, and one element's may be many times that, which would shift the formation energies, but not the levels.", "Another form of this crystal is 1 meV per atom lower, so this one may be unstable to a distortion that this supercell can't hold.", "At one or more charges, the potentials at the distant atoms, on which the correction for the supercell's size is aligned, disagree among themselves. So that correction is unusually uncertain there, and the values that it's likeliest to spoil aren't given.", "With two or more holes, this defect may have a lower structure than the search found, since the atoms around it can then bond or move in more ways than were tried. So the values that this is likeliest to change aren't given, and the others are for the structures that were found."]}, "run_times": {"this_property": ["Our DFT code, r²SCAN single point (32 atoms, 36 k-points): 7 s on 16 vCPUs (AMD EPYC).", "Our DFT code, HSE06 single point with band energies (32 atoms, 18 k-points, bands at 2 k-points): 1.8 min on 16 vCPUs (AMD EPYC).", "Our DFT code, r²SCAN single point with band energies (32 atoms, 60 k-points, bands at 4 k-points): 11 s on 16 vCPUs (AMD EPYC).", "Our DFT code, r²SCAN DFPT Γ-point phonons, permittivity and Born charges with their ground state (32 atoms, 36 k-points, further k-points of its own for the field's response): 86 s on 16 vCPUs (AMD EPYC).", "pydefect, finite-size charge corrections, 21 runs: 2 to 3 s each on 4 vCPUs (AMD EPYC), summing to 54 s.", "Our DFT code, r²SCAN single point, 6 runs (128 atoms, 1 k-point): from 49 s to 95 s (spin-polarised, charged cell) on 4 vCPUs (Intel Xeon), summing to 6.5 min.", "Its runs, timed or not, include those on the perfect crystal, and any on an element, but not those behind its hull of competing phases."]}}